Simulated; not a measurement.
{"material": "Cmcm HfGe₂(021) on Pmmn Cu₃Sn(001)", "family": "joints between two conductors", "design": {"substrate": "Cu3Sn", "film": "HfGe2", "fit": 1}, "method": "One abrupt interface between two stoichiometric slabs in vacuum, at 0 K, with the film strained to the substrate. Indices are on the axes of each space group's standard setting. Each crystal was relaxed beforehand in r²SCAN+rVV10 in VASP. The learned potential PET-MAD ranked its faces and endings, and with D3 chose the arrangement, and but for magnetic metals and some other magnets set the film's thinning and inner displacements and each slab's far face, which DFT holds as they are. r²SCAN+rVV10 in our DFT code (PAW, 480 eV, dipole correction) relaxed up to 6 Å on each side of the interface, and the same atoms of each slab alone, for up to three pairs of endings. The values are those of the pair with the highest work of separation less the cost of its two cuts, which is the potential's less what the bare slabs gain in DFT.", "check_against_measurements": {"summary": "The works were compared with published values for 30 pairs. The 6 pairs of solid elements, whose values rest on estimated surface energies, were 0.27 J/m² off (root mean square), but the 24 of a metal on a carbide, nitride or boride, mostly measured as liquid drops and then raised by 28% (the median by which the solid metals' calculated surface energies exceed their liquids' measured surface tensions), were 1.3 J/m² too high on average, and their differences hardly beat predicting none (1.15 against 1.26 J/m²). The work functions of 41 faces, nearly all of elements, were 0.31 eV off, and 0.11 eV too low on average. Works between other compounds, and the distance, are unchecked. About a fifth of the library was added after this comparison: most of its magnets, ordered alloys and semimetals, every crystal of over 24 atoms, and those with Pr, Nd or a noble gas.", "properties": {"work of separation": {"bar": "missed, with an error in a change of 1.18 J/m², against a bar of 0.45 and 1.44 for predicting no change", "least_change_taken_as_resolved": "1.45 J/m²"}, "contact potential": {"bar": "missed, with an error in a change of 0.41 eV, against a bar of 0.30 and 0.82 for predicting no change", "least_change_taken_as_resolved": "0.45 eV"}}}, "warnings": ["Nothing tests how far the two crystals would react in time, or whether this interface could be grown. Other faces, endings or oxygen contents can give very different values."], "substrate": {"formula": "Cu3Sn", "space_group": "Pmmn", "lattice_lengths_A": [4.282, 5.459, 4.757], "face": "(001)", "cells_in_the_ending": 1, "outer_planes_before_relaxing": "CuSn, Cu₂ at 0.9 Å, Cu₂ at 2.4 Å", "on_the_relaxed_bare_face": "each element's outermost atom lies at a depth of 0.0 Å for Sn and 0.4 Å for Cu", "bare_work_function_eV": 4.57}, "film": {"formula": "HfGe2", "space_group": "Cmcm", "lattice_lengths_A": [3.78, 14.938, 3.733], "face": "(021)", "cells_in_the_ending": 1, "outer_planes_before_relaxing": "Ge, Ge at 0.4 Å, Hf₂ at 1.2 Å, Ge at 2.1 Å", "on_the_relaxed_bare_face": "each element's outermost atom lies at a depth of 0.0 Å for Ge and 1.2 Å for Hf", "note": "The lattice lengths are the unstrained crystal's, and the bare levels the strained film's.", "bare_work_function_eV": 4.7}, "fit": "3 cells of HfGe₂(021) on 4 of Cu₃Sn(001), with [3-12] along [210], in 93.5 Å² and 168 atoms; the film is strained by +2.6% and −3.7% in the plane and +0.9% along its normal", "values": {"work_of_separation_J_per_m2": 1.52, "shortest_distance_across_A": 2.44, "contact_potential_eV": 0.13}, "standard_errors": {}, "definitions": {"work_of_separation_J_per_m2": "The energy to part the interface into two relaxed slabs, with the film still strained.", "shortest_distance_across_A": "The shortest distance between an atom of the substrate and one of the film.", "contact_potential_eV": "The film's work function less the substrate's, on the bare faces that join."}, "search": ["the learned potential PET-MAD, with D3's dispersion, relaxed 32 placings, and has a work of separation of 1.75 J/m² for this one", "Cu₃Sn ends, before relaxing and in one cell of its face, in CuSn, Cu₂ at 0.9 Å, Cu₂ at 2.4 Å", "HfGe₂ ends, before relaxing and in one cell of its face, in Ge, Ge at 0.4 Å, Hf₂ at 1.2 Å, Ge at 2.1 Å"], "other_endings": [], "bonding": "shortest distance across 2.44 Å (Ge–Cu, the film's atom first); contacts within 1.17 times their covalent radii and 0.7 Å of both atoms' shortest: Ge–Cu 13.9 per nm² at 2.44–2.94 Å, Ge–Sn 6.4 per nm² at 2.79–2.99 Å, Hf–Sn 4.3 per nm² at 2.88–3.07 Å, Hf–Cu 4.3 per nm² at 2.91–3.20 Å", "structure": {"cell_A": [[8.564, 5.459, 0.0], [-8.564, 5.459, 0.0], [0.0, 0.0, 40.32]], "symbols": "Sn Cu Cu Cu Cu Cu Cu Sn Sn Cu Cu Cu Cu Cu Cu Sn Sn Cu Cu Cu Cu Cu Cu Sn Sn Cu Cu Cu Cu Cu Cu Sn Sn Cu Cu Cu Cu Cu Cu Sn Sn Cu Cu Cu Cu Cu Cu Sn Sn Cu Cu Cu Cu Cu Cu Sn Sn Cu Cu Cu Cu Cu Cu Sn Sn Cu Cu Cu Cu Cu Cu Sn Sn Cu Cu Cu Cu Cu Cu Sn Sn Cu Cu Cu Cu Cu Cu Sn Sn Cu Cu Cu Cu Cu Cu Sn Ge Ge Hf Hf Ge Ge Ge Ge Hf Hf Ge Ge Ge Ge Hf Hf Ge Ge Ge Ge Hf Hf Ge Ge Ge Ge Hf Hf Ge Ge Ge Ge Hf Hf Ge Ge Ge Ge Hf Hf Ge Ge Ge Ge Hf Hf Ge Ge Ge Ge Hf Hf Ge Ge Ge Ge Hf Hf Ge Ge Ge Ge Hf Hf Ge Ge Ge Ge Hf Hf Ge Ge", "substrate_atoms": 96, "positions_from_the_learned_potential_A": [[-2.14, 5.46, 6.75], [-2.14, 8.19, 7.16], [4.28, 4.07, 7.68], [-4.28, 6.85, 7.68], [6.42, 4.15, 9.2], [-2.14, 6.77, 9.2], [-4.28, 5.46, 9.82], [-4.28, 8.19, 10.06], [-2.14, 5.46, 11.56], [-2.14, 8.19, 11.75], [4.28, 4.08, 12.44], [-4.28, 6.84, 12.44], [6.42, 4.11, 13.92], [-2.14, 6.81, 13.92], [-4.3, 5.46, 14.58], [-4.29, 8.18, 14.8], [-2.19, 5.46, 16.24], [-2.13, 8.17, 16.5], [4.3, 4.03, 17.16], [-4.3, 6.81, 17.26], [6.44, 4.15, 18.6], [-2.16, 6.73, 18.6], [-4.2, 5.46, 19.58], [4.25, 2.8, 19.54], [-6.42, 5.46, 6.75], [2.14, 2.73, 7.16], [-0.0, 4.07, 7.68], [0.0, 1.39, 7.68], [2.14, 4.15, 9.2], [-6.42, 6.77, 9.2], [-0.0, 0.0, 9.82], [0.0, 2.73, 10.06], [-6.42, 5.46, 11.56], [2.14, 2.73, 11.75], [-0.0, 4.08, 12.44], [-0.0, 1.38, 12.44], [2.14, 4.11, 13.92], [-6.42, 6.81, 13.92], [-8.56, 5.46, 14.62], [0.01, 2.72, 14.78], [-6.4, 5.46, 16.31], [2.14, 2.7, 16.54], [0.0, 4.17, 17.08], [0.0, 1.31, 17.13], [2.16, 4.19, 18.59], [-6.4, 6.74, 18.73], [-8.54, 5.46, 19.44], [0.04, 2.8, 19.29], [2.14, 5.46, 6.75], [2.14, 8.19, 7.16], [-0.0, 9.53, 7.68], [0.0, 6.85, 7.68], [-6.42, 4.15, 9.2], [2.14, 6.77, 9.2], [-0.0, 5.46, 9.82], [0.0, 8.19, 10.06], [2.14, 5.46, 11.56], [2.14, 8.19, 11.75], [-0.0, 9.54, 12.44], [-0.0, 6.84, 12.44], [-6.42, 4.11, 13.92], [2.14, 6.81, 13.92], [0.0, 5.46, 14.62], [0.01, 8.19, 14.78], [2.2, 5.45, 16.24], [2.14, 8.21, 16.53], [0.01, 9.6, 17.14], [0.0, 6.74, 17.07], [-6.41, 4.17, 18.73], [2.16, 6.72, 18.58], [0.05, 5.45, 19.63], [0.04, 8.1, 19.28], [6.42, 5.46, 6.75], [-2.14, 2.73, 7.16], [-4.28, 4.07, 7.68], [4.28, 6.85, 7.68], [-2.14, 4.15, 9.2], [6.42, 6.77, 9.2], [4.28, 5.46, 9.82], [-4.28, 2.73, 10.06], [6.42, 5.46, 11.56], [-2.14, 2.73, 11.75], [-4.28, 4.08, 12.44], [4.28, 6.84, 12.44], [-2.14, 4.11, 13.92], [6.42, 6.81, 13.92], [4.29, 5.46, 14.57], [-4.29, 2.74, 14.8], [6.4, 5.45, 16.27], [-2.13, 2.74, 16.49], [-4.3, 4.12, 17.26], [4.3, 6.88, 17.16], [-2.16, 4.17, 18.6], [6.43, 6.77, 18.59], [4.22, 5.46, 19.29], [4.24, 8.11, 19.53], [-5.37, 7.26, 33.57], [-0.76, 1.8, 33.32], [-3.52, 5.44, 32.34], [-7.2, 5.44, 32.2], [7.1, 5.45, 31.64], [-5.17, 7.26, 31.08], [0.96, 1.8, 30.23], [-2.4, 5.45, 29.79], [-5.2, 5.44, 29.04], [8.11, 5.44, 28.8], [-3.24, 7.27, 28.11], [1.82, 1.8, 27.73], [-0.61, 1.8, 26.81], [-4.11, 5.45, 26.43], [-6.92, 5.44, 25.72], [-2.14, 7.25, 25.49], [-4.97, 7.29, 24.73], [0.15, 1.86, 24.36], [-2.19, 5.45, 23.47], [-5.82, 5.44, 23.03], [8.39, 5.44, 22.51], [-3.81, 7.23, 22.22], [1.78, 1.61, 21.25], [-1.85, 1.68, 21.03], [-5.37, 3.62, 33.57], [-0.76, 9.08, 33.32], [5.05, 7.26, 32.34], [1.36, 7.26, 32.2], [-1.46, 7.27, 31.64], [-5.17, 3.62, 31.08], [0.96, 9.08, 30.23], [-2.4, 1.81, 29.79], [3.36, 7.26, 29.04], [-0.45, 7.26, 28.8], [-3.24, 3.63, 28.11], [1.82, 9.08, 27.73], [-0.61, 9.08, 26.81], [4.45, 7.27, 26.43], [1.67, 7.25, 25.72], [-2.13, 3.64, 25.49], [-4.97, 3.61, 24.73], [0.15, 9.02, 24.35], [-2.31, 1.81, 23.52], [2.68, 7.29, 22.81], [-0.17, 7.25, 22.26], [-3.81, 3.67, 22.22], [1.78, 9.27, 21.25], [-1.84, 9.2, 21.04], [3.19, 5.44, 33.57], [-0.76, 5.44, 33.32], [5.05, 3.62, 32.34], [1.36, 3.62, 32.2], [-1.46, 3.63, 31.64], [3.39, 5.44, 31.08], [0.96, 5.44, 30.23], [-2.4, 9.08, 29.79], [3.36, 3.62, 29.04], [-0.45, 3.62, 28.8], [5.33, 5.45, 28.11], [1.82, 5.44, 27.73], [-0.61, 5.44, 26.81], [4.45, 3.63, 26.43], [1.67, 3.63, 25.72], [6.43, 5.45, 25.5], [3.58, 5.45, 24.66], [0.26, 5.44, 24.25], [-2.32, 9.08, 23.52], [2.67, 3.6, 22.82], [-0.18, 3.63, 22.27], [4.75, 5.44, 22.16], [2.09, 5.45, 21.0], [-2.05, 5.45, 20.87]], "relaxed_positions_A": [[-2.14, 5.46, 6.75], [-2.14, 8.19, 7.16], [4.28, 4.07, 7.68], [-4.28, 6.85, 7.68], [6.42, 4.15, 9.2], [-2.14, 6.77, 9.2], [-4.28, 5.46, 9.82], [-4.28, 8.19, 10.06], [-2.14, 5.46, 11.56], [-2.14, 8.19, 11.75], [4.28, 4.08, 12.44], [-4.28, 6.84, 12.44], [6.42, 4.11, 13.92], [-2.14, 6.81, 13.92], [-4.3, 5.46, 14.58], [-4.29, 8.18, 14.84], [-2.18, 5.46, 16.22], [-2.12, 8.17, 16.5], [4.31, 4.03, 17.19], [-4.29, 6.79, 17.28], [6.46, 4.17, 18.59], [-2.13, 6.73, 18.59], [-4.19, 5.46, 19.57], [4.29, 2.82, 19.56], [-6.42, 5.46, 6.75], [2.14, 2.73, 7.16], [0.0, 4.07, 7.68], [0.0, 1.39, 7.68], [2.14, 4.15, 9.2], [-6.42, 6.77, 9.2], [-0.0, 0.0, 9.82], [0.0, 2.73, 10.06], [-6.42, 5.46, 11.56], [2.14, 2.73, 11.75], [0.0, 4.08, 12.44], [0.0, 1.38, 12.44], [2.14, 4.11, 13.92], [-6.42, 6.81, 13.92], [-8.55, 5.46, 14.59], [0.02, 2.71, 14.82], [-6.39, 5.46, 16.3], [2.15, 2.7, 16.56], [0.02, 4.16, 17.1], [0.03, 1.32, 17.18], [2.17, 4.19, 18.6], [-6.37, 6.72, 18.8], [-8.54, 5.46, 19.45], [0.07, 2.81, 19.34], [2.14, 5.46, 6.75], [2.14, 8.19, 7.16], [0.0, 9.53, 7.68], [0.0, 6.85, 7.68], [-6.42, 4.15, 9.2], [2.14, 6.77, 9.2], [-0.0, 5.46, 9.82], [0.0, 8.19, 10.06], [2.14, 5.46, 11.56], [2.14, 8.19, 11.75], [0.0, 9.54, 12.44], [0.0, 6.84, 12.44], [-6.42, 4.11, 13.92], [2.14, 6.81, 13.92], [0.01, 5.46, 14.61], [0.01, 8.21, 14.82], [2.21, 5.46, 16.23], [2.15, 8.22, 16.56], [0.03, 9.6, 17.18], [0.02, 6.75, 17.1], [-6.38, 4.19, 18.8], [2.17, 6.72, 18.6], [0.05, 5.46, 19.64], [0.07, 8.1, 19.33], [6.42, 5.46, 6.75], [-2.14, 2.73, 7.16], [-4.28, 4.07, 7.68], [4.28, 6.85, 7.68], [-2.14, 4.15, 9.2], [6.42, 6.77, 9.2], [4.28, 5.46, 9.82], [-4.28, 2.73, 10.06], [6.42, 5.46, 11.56], [-2.14, 2.73, 11.75], [-4.28, 4.08, 12.44], [4.28, 6.84, 12.44], [-2.14, 4.11, 13.92], [6.42, 6.81, 13.92], [4.3, 5.46, 14.54], [-4.29, 2.74, 14.84], [6.41, 5.46, 16.24], [-2.12, 2.74, 16.49], [-4.29, 4.12, 17.28], [4.31, 6.88, 17.18], [-2.13, 4.18, 18.59], [6.46, 6.75, 18.58], [4.23, 5.46, 19.28], [4.29, 8.09, 19.56], [-5.44, 7.26, 33.59], [-0.83, 1.81, 33.35], [-3.59, 5.45, 32.37], [-7.27, 5.44, 32.23], [7.03, 5.45, 31.66], [-5.24, 7.26, 31.11], [0.89, 1.8, 30.25], [-2.47, 5.45, 29.82], [-5.27, 5.45, 29.07], [8.04, 5.44, 28.82], [-3.31, 7.27, 28.13], [1.75, 1.81, 27.75], [-0.68, 1.8, 26.84], [-4.18, 5.45, 26.45], [-7.0, 5.45, 25.74], [-2.2, 7.25, 25.51], [-5.03, 7.29, 24.75], [0.08, 1.87, 24.38], [-2.26, 5.45, 23.48], [-5.89, 5.45, 23.1], [8.35, 5.45, 22.56], [-3.88, 7.2, 22.21], [1.73, 1.61, 21.29], [-1.85, 1.64, 21.01], [-5.44, 3.62, 33.59], [-0.83, 9.08, 33.35], [4.98, 7.27, 32.37], [1.29, 7.26, 32.23], [-1.54, 7.27, 31.66], [-5.24, 3.62, 31.11], [0.89, 9.08, 30.25], [-2.47, 1.81, 29.82], [3.29, 7.27, 29.07], [-0.52, 7.26, 28.82], [-3.31, 3.63, 28.13], [1.75, 9.08, 27.75], [-0.68, 9.08, 26.84], [4.38, 7.27, 26.45], [1.6, 7.26, 25.74], [-2.2, 3.64, 25.51], [-5.03, 3.6, 24.75], [0.08, 9.02, 24.38], [-2.38, 1.83, 23.5], [2.63, 7.28, 22.85], [-0.2, 7.28, 22.29], [-3.88, 3.69, 22.21], [1.74, 9.28, 21.3], [-1.85, 9.25, 21.01], [3.12, 5.44, 33.59], [-0.83, 5.45, 33.35], [4.98, 3.63, 32.37], [1.29, 3.62, 32.23], [-1.54, 3.63, 31.66], [3.32, 5.44, 31.11], [0.89, 5.44, 30.25], [-2.47, 9.09, 29.82], [3.29, 3.63, 29.07], [-0.52, 3.62, 28.82], [5.26, 5.45, 28.13], [1.75, 5.44, 27.75], [-0.68, 5.44, 26.84], [4.38, 3.63, 26.45], [1.59, 3.63, 25.74], [6.34, 5.45, 25.48], [3.52, 5.45, 24.67], [0.15, 5.45, 24.28], [-2.38, 9.06, 23.5], [2.63, 3.61, 22.84], [-0.2, 3.61, 22.29], [4.68, 5.44, 22.16], [2.07, 5.45, 21.0], [-2.07, 5.45, 20.89]], "largest_force_eV_per_A": 0.047}, "run_times": ["structure search with the learned potential PET-MAD and D3 (168 atoms): 250 s on 16 vCPUs (AMD EPYC).", "r²SCAN+rVV10 relaxation of a slab in our DFT code, 3 runs (72 to 168 atoms): 88 to 762 s each on 16 vCPUs (Intel Xeon).", "r²SCAN+rVV10 single point of a slab in our DFT code (168 atoms): 321 s on 60 vCPUs (AMD EPYC).", "r²SCAN+rVV10 single point of a slab in our DFT code, 2 runs (72 to 96 atoms): 133 to 138 s each on 16 vCPUs (AMD EPYC, Intel Xeon)."]}